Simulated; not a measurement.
{"formula": "Ca(OH)Cl", "space_group": "P6_3mc", "property": "point defect", "of": {"defect": "O vacancy"}, "method": {"name": "DD-RSH-CAM supercell at one k-point, with the atoms held where r²SCAN left them after a search in PBEsol, and corrected for its size", "program": "VASP 6.6.1, with our DFT code for the band gap and the permittivities, and pydefect 0.10.1 for the correction", "known_error": "Seven anion vacancies' levels were 0.2 eV from measured ones on average."}, "notes": ["Charges from +2 to −2 were calculated, in a supercell of 56 atoms whose images lie 10.2 Å apart. There, at one mean-value k-point, away from Γ, VASP relaxed nine defect structures with PBEsol, and then, with r²SCAN, the best at each charge that the defect held. A relaxation stops, often at its first step in the second functional, once it is predicted to gain under 4 meV more in the first or 8 meV in the second, and that gain is counted. One that runs out of steps may have up to 50 meV left. The size correction (after Kumagai and Oba) uses a static permittivity of 6.2 to 7.0 by axis.", "The remaining notes are on the crystal's structure and ground state.", "The gap in r²SCAN is typically 20 to 30% too narrow, by our tests."], "caution": "Some of these results are doubtful; see the notes after them.", "values": {"host_band_gap_eV": 8.94, "stable_charges": [2, 0, -1], "further_charges_may_be_stable": true, "transition_levels": [{"charges": "+2/0", "above_valence_band_eV": 3.93, "below_conduction_band_eV": 5.0}, {"charges": "0/-1", "above_valence_band_eV": 8.6, "below_conduction_band_eV": 0.34}]}, "structure": {"cell": {"a": 3.866, "c": 9.81}, "sites": [["Ca", "2b", "1/3", "2/3", 0], ["O", "2a", 0, 0, 0.0667], ["H", "2a", 0, 0, 0.1652], ["Cl", "2b", "1/3", "2/3", 0.3164]], "relaxed_in": "r²SCAN", "starting_structure": "a calculated one from the Materials Project"}, "ground_state": {"method": "r²SCAN", "program": "our DFT code", "energy_above_hull_meV_per_atom": 0, "magnetic_order": "none"}, "notes_on_the_results": {"notes": ["VASP then ran DD-RSH-CAM on five of the defect's structures and on the perfect cell, with the atoms held. Those are the states that were stable in r²SCAN or might become so, and the hybrid hasn't tested any other charge. The valence-band top is the perfect cell's highest level, moved by r²SCAN's step from its k-point to the true top, and the gap of 8.9 eV is DD-RSH-CAM's by our DFT code. DD-RSH-CAM's share of exact exchange falls from 100% at short range to 36% at long range, which is the inverse of the crystal's electronic permittivity, and is half way between at 0.4 Å.", "As the Fermi level rises through the gap, the defect's charge goes from +2 to 0, then −1. (+2/0) lies 3.93 eV above the valence-band top and 5.00 eV below the conduction-band bottom. It takes more than one electron at once (negative U), and there the charge +1 lies 1.25 eV higher. (0/−1) lies 8.60 eV above the valence-band top and 0.34 eV below the conduction-band bottom.", "Counting from the valence-band top, the study from r²SCAN's energies, in HSE06's gap of 6.9 eV, has (+2/0) at 2.46 eV. That puts (+2/0) 4.43 eV below HSE06's conduction-band bottom.", "At a charge of +2, one H atom nearby moves 1.5 Å away from the site, and then has 2 Cl at 1.55 Å. At a charge of 0, one H atom nearby moves 1.1 Å, into the empty site, and then has 3 Ca at 2.29 Å. At a charge of −1, with one unpaired electron and 66% of the atoms' spin on three Ca, one H atom nearby moves 1.2 Å, into the empty site, and then has 3 Ca at 2.16 to 2.28 Å.", "At a charge of 0, DD-RSH-CAM leaves a force of 0.9 eV/Å, net of any in the perfect cell, on an atom, so that state might gain up to some tenths of an eV by relaxing.", "At a charge of 0 and −1 it has in effect become H on O's site beside a vacancy of H. No barrier to that change was calculated, so a plain vacancy may persist, with other levels. Only the nearest neighbours are listed, so longer bonds may be left out.", "The study in r²SCAN has these doubts, which the hybrid hasn't tested. With the Fermi level at the valence-band top, Cl on O's site and a distant vacancy of Cl together cost 0.6 eV less, so there this vacancy may turn into such a pair.", "In the study in r²SCAN, the last electron at a charge of −1 is bound hardly more deeply, if at all, than one that traps itself in the perfect crystal, which gains perhaps 0.22 eV with its self-interaction avoided. So it may belong or pass to the host, and that charge may not be stable. In our tests on nine oxides of Zn, Cd or main-group metals, DD-RSH-CAM's gap was always wider than the measured one, by 0.7 eV on average. So this gap may be too wide, and levels may lie nearer one edge or both than is given."]}, "run_times": {"this_property": ["Our DFT code, r²SCAN DFPT permittivity and Born charges with their ground state (8 atoms, 108 k-points, further k-points of its own for the field's response): 13 s on 4 vCPUs (AMD EPYC).", "Our DFT code, RPA@r²SCAN dielectric matrix at one q-point with its ground state (8 atoms, 4 k-points, 1,139 empty bands, 150 eV screening cutoff): 5 s on 16 vCPUs (AMD EPYC).", "Our DFT code, DD-RSH-CAM single point (8 atoms, 50 k-points): 16 s on 16 vCPUs (Intel Xeon).", "Our DFT code, DD-RSH-CAM's screened stand-in single point with band energies (8 atoms, 50 k-points, bands at 1 k-point): 9 s on 16 vCPUs (AMD EPYC).", "Our DFT code, r²SCAN single point (8 atoms, 108 k-points): 7 s on 4 vCPUs (Intel Xeon).", "Our DFT code, HSE06 single point with band energies (8 atoms, 50 k-points, bands at 1 k-point): 7 s on 16 vCPUs (AMD EPYC).", "Our DFT code, r²SCAN single point with band energies (8 atoms, 192 k-points, bands at 4 k-points): 8 s on 4 vCPUs (Intel Xeon).", "Our DFT code, r²SCAN DFPT Γ-point phonons, permittivity and Born charges with their ground state (8 atoms, 108 k-points, further k-points of its own for the field's response): 23 s on 4 vCPUs (AMD EPYC).", "pydefect, finite-size charge corrections, 16 runs: 2 to 3 s each on 4 vCPUs, summing to 38 s.", "Its runs, timed or not, include those on the perfect crystal, and the semilocal search for the defect's structures."]}}